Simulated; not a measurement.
{"formula": "Y6P3TeS2", "space_group": "C2/m", "property": "optical response and colour of a metal", "method": {"name": "r²SCAN", "program": "dft", "known_error": "In our tests on 21 metals, its reflectance near 633 nm missed the measured one by 4 percentage points in the median, but by 19 to 28 in copper, TiN and AuAl₂, and in an earlier test by 38 in VN."}, "notes": ["The spectrum is that of independent particles, without local fields or spin–orbit coupling. The free electrons' damping isn't calculated, but taken as 0.1 eV. The transitions between bands are smeared by 0.1 eV, and their lifetimes, which would smooth peaks and dips, are left out.", "A reflectance is a flat surface's at normal incidence, and the colour is that of its mirror reflection in daylight. They and ε are means over polarisations. The film is free-standing and has that mean ε, and the sunlight is AM1.5G. The sphere is far smaller than the wavelength, and a value for a range is a mean over photon energy. The dip is the lowest clear local minimum from 390 to 750 nm, and its place is only rough.", "The lowest plasmon is taken as the first energy at which ε₁ rises through zero with an ε₂ under 2, or under 5 if that zero is sharp. The strongest peak of energy loss can lie far higher."], "values": {"unscreened_plasma_energy_of_free_electrons_eV": 4.02, "least_unscreened_plasma_energy_over_polarisations_eV": 3.35, "polarisation_of_plasmon_and_onset": "in the direction in which the crystal conducts best", "lowest_plasmon_eV": 1.76, "interband_onset_eV": null, "width_of_clear_window_above_plasmon_eV": 0.36, "reflectance_percent": {"450 nm": 25, "550 nm": 18, "633 nm": 9, "650 nm": 9}, "permittivity_at_633_nm": {"ε1": 2.4, "ε2": 1.7}, "dip_in_reflectance": {"wavelength_nm": 650, "reflectance_percent": 9}, "interband_ε2": {"0.5 eV": 11, "0.75 eV": 3.4, "1 eV": 5.4, "1.25 eV": 4.8, "1.5 eV": 2.3, "2 eV": 1.5, "3 eV": 5.6, "5 eV": 8.1}, "colour_CIELAB": {"L*": 48, "a*": -9, "b*": -14, "C*": 17}, "sunlight_absorbed_by_an_opaque_piece_percent": 55, "daylight_through_a_10_nm_film_percent": 75, "width_of_hyperbolic_range_eV": 0.0, "absorption_of_a_small_sphere_in_water_um2_per_um3": {"400 to 700 nm": 9.5, "700 to 1350 nm": 25}, "mean_interband_ε2_from_800_to_2500_nm": 4.7}, "structure": {"cell": {"a": 17.688, "b": 4.024, "c": 8.152, "beta": 104.03}, "sites": [["Y", "4i", 0.1647, 0, 0.0894], ["Y", "4i", 0.1763, 0, 0.5805], ["Y", "4i", 0.4986, 0, 0.7753], ["P", "2a", 0, 0, 0], ["P", "4i", 0.3352, 0, 0.6688], ["Te", "2c", 0, 0, 0.5], ["S", "4i", 0.3314, 0, 0.1646]], "relaxed_in": "r²SCAN", "starting_structure": "a calculated one from the Alexandria database"}, "ground_state": {"method": "r²SCAN", "program": "dft", "energy_above_hull_meV_per_atom": 39, "magnetic_order": "none"}, "notes_on_the_results": {"notes": ["The free electrons' plasma energy is 4.02 eV (4.4 at 32° from a, 4.2 along b and 3.4 at 18° from c). The plasmon is given for light polarised in the direction in which the crystal conducts best. With the transitions between bands, the lowest plasmon lies at 1.76 eV, where that polarisation's ε₁ rises through zero and ε₂, with the free electrons' part, is 1.3.", "Up to 8 eV, the mean ε₂ of the transitions between bands has local peaks of 5.6 at 1.1 eV and 8.3 at 5.8 eV. For light polarised in the direction in which the crystal conducts best, the ε₂ of the transitions between bands is already over 1 at 0.3 eV, the lowest energy that is looked at, so no onset is given. But it falls under 1 higher up. Counting only energies below 5 eV, it stays there longest from 1.70 eV, and that stretch ends at 2.12 eV. It stays under 1 from the plasmon up to 2.12 eV, which is a clear window of 0.36 eV.", "At 633 nm, by axis, ε is 2.0 + 0.97i along b, 2.2 + 1.1i at 36° from a and 3.1 + 3.0i at 22° from c. Depending on the polarisation, the reflectance runs from 5 to 16%, a contrast of 11 points.", "Between 0.5 and 5 eV, a small sphere of it in water absorbs with its most prominent peak at 1.53 eV, where its cross-section for each volume is 81 μm² per μm³ and ε is −3.5 + 1.5i for the polarisation that absorbs most. The sphere's plasmon needs ε₁ near −3.5 and a small ε₂.", "From 6.46 eV to 7.24 eV, ε₁ is negative for one polarisation and positive for another, and that is the widest of several such stretches. But to count as hyperbolic it has to be larger in size than ε₂ in both, and no such range is 0.05 eV wide. Within that stretch it comes nearest at 6.96 eV, where ε is −1.0 + 7.4i along b and 0.72 + 6.8i at 30° from c."]}, "run_times": {"this_property": ["r²SCAN single point with independent-particle optics (12 atoms, 240 k-points, 120-point k-mesh for the optics, 165 bands, k·p interpolation between the k-points): 44 s on 16 vCPUs (AMD EPYC)."]}}